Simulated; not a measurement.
{"formula": "V3Ge", "space_group": "Pm-3n", "property": "the elastic constants, and the bulk, shear and Young's moduli", "method": {"name": "small strains, starting from the crystal as relaxed in rev-vdW-DF2", "program": "VASP 6.6.1", "run_in": "rev-vdW-DF2", "as_run": ["VASP strained the relaxed crystal, in rev-vdW-DF2."], "in_general": "The cell is strained slightly along each independent direction, its atoms are relaxed, and the elastic constants are read from the stresses, in the ground state's own method and magnetic order. The moduli are Hill's means for a dense polycrystal at 0 K. They say how a perfect crystal gives at first, and nothing of when it yields or breaks. Our DFT code, VASP or ABINIT gives the forces and stresses, and our own scripts fit the constants to them. Outside our DFT code they also relax the atoms, and they correct VASP's stress for its cutoff."}, "notes": ["VASP strained the relaxed crystal, in rev-vdW-DF2."], "values": {"bulk_modulus_in_GPa": 192, "shear_modulus_in_GPa": 45, "Young's_modulus_in_GPa": 126}, "structure": {"cell": {"a": 4.732}, "sites": [["V", "6c", 0.25, 0, 0.5], ["Ge", "2a", 0, 0, 0]], "relaxed_in": "rev-vdW-DF2", "starting_structure": "a measured one from the Crystallography Open Database"}, "notes_on_the_results": {"notes": ["Elastic constants in GPa (atoms relaxed under strains of about 2%): C₁₁ = 246, C₁₂ = 165, C₄₄ = 48.4.", "A polycrystal, by Hill's mean: bulk modulus 192 GPa, shear modulus 45.1 GPa, Young's modulus 126 GPa, Poisson's ratio 0.39."]}, "run_times": {"this_calculation": ["The learned potential PET-OMat, finite-difference Hessian to precondition DFT's relaxation, 2 runs (8 atoms): 10 to 11 s each on 4 vCPUs (AMD EPYC).", "VASP, rev-vdW-DF2 relaxation in a fixed cell for the elastic constants, 2 runs (8 atoms, 14×14×14 k-mesh): 24 min (3 steps) and 45 min (5 steps) on 16 vCPUs.", "Together these used 18 vCPU-hours."]}}